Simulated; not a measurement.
{"formula": "Cd2Sn2AsP3", "space_group": "C2", "property": "Bader charges", "method": {"name": "r²SCAN+rVV10, with Bader's analysis of the density", "program": "our DFT code", "known_error": "In our tests on over 100 crystals, our DFT code's and VASP's mean charges of an element differed by 0.01 e in the median, and by about 0.3 e at most, in perchlorates, where our DFT code's match a calculation with all the electrons."}, "notes": ["A Bader charge is not an oxidation state: in a salt it's usually smaller, and in an alloy it also counts how the atoms share the space.", "Our own script averages the atoms' charges, and gives any maximum of the density on a bond between two like atoms of a non-metal or metalloid to those atoms.", "The values leave out spin–orbit coupling."], "caution": "The crystal's structure or ground state is in some doubt; see the notes after the results.", "values": {"mean_charges_e": {"Cd": 0.62, "Sn": 1.0, "As": -0.71, "P": -0.84}, "mean_basin_volumes_Å3": {"Cd": 22.1, "Sn": 22.9, "As": 30.9, "P": 28.6}}, "structure": {"cell": {"a": 13.079, "b": 5.939, "c": 5.977, "beta": 116.97}, "sites": [["Cd", "4c", 0.1297, 0, 0.8697], ["Sn", "4c", 0.1256, 0.511, 0.3785], ["As", "2a", 0, 0.2561, 0], ["P", "2b", 0, 0.751, 0.5], ["P", "4c", 0.2505, 0.2596, 0.7409]], "relaxed_in": "r²SCAN+rVV10", "starting_structure": "a calculated one from the Open Quantum Materials Database"}, "ground_state": {"method": "r²SCAN+rVV10", "program": "our DFT code", "energy_above_hull_meV_per_atom": 2, "magnetic_order": "none"}, "notes_on_the_results": {"notes": ["The remaining notes are on the crystal's structure and ground state.", "At its size, the gap in r²SCAN+rVV10 is typically 20 to 40% too narrow, by our tests, and can be under half the real one."]}, "run_times": {"this_property": ["Our DFT code, r²SCAN+rVV10 single point with Bader charges (8 atoms, 200 k-points): 35 s on 4 vCPUs (AMD EPYC)."]}}